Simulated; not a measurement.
{"formula": "K3AcPu2Te6", "space_group": "C2/m", "property": "magnetic ordering temperature, exchange couplings and magnons", "method": {"name": "r²SCAN+rVV10 fit to collinear orders' energies, with a classical Monte Carlo", "program": "The DFT code and UppASD 6.0.2", "known_error": "Our tests had too few crystals with such spins to give its error."}, "notes": ["These values belong to the calculated collinear order, which may well not be the real one, and another order would have others.", "The couplings are from the energies of collinear orders, with the relaxed crystal held. 16 runs were made, in cells of up to 24 atoms. The k-meshes have 18 to 36 points. The order's distortion, which is averaged out of the structure, is left out of these runs too. It lowers the calculated order, so the model can understate that order's stability and its ordering temperature.", "The Curie–Weiss temperature is much rougher than an ordering temperature, and can have the wrong sign where couplings compete.", "With the same couplings, quantum spins S would have mean-field and Curie–Weiss temperatures (S + 1)/S times as large as these classical ones.", "The remaining notes are on the crystal's structure and ground state.", "A partly filled 5f shell has several states in r²SCAN, and a calculation can end in one that is up to 0.1 eV per atom above the lowest, with another gap and another ranking of the magnetic orders.", "With moments on an open 5f shell, the gap in r²SCAN+rVV10 was typically one to two thirds of HSE06's in our tests, both without spin–orbit coupling, which may narrow them.", "r²SCAN+rVV10 can choose the wrong magnetic order, or give one to a crystal that really has none."], "caution": "Some of these results are doubtful; see the notes after them.", "structure": {"cell": {"a": 8.081, "b": 14.017, "c": 8.494, "beta": 108.52}, "sites": [["K", "2a", 0, 0, 0], ["K", "4g", 0, 0.3368, 0], ["Ac", "2d", 0, 0.5, 0.5], ["Pu", "4h", 0, 0.1672, 0.5], ["Te", "4i", 0.2264, 0, 0.7181], ["Te", "8j", 0.2467, 0.3269, 0.7188]], "relaxed_in": "r²SCAN+rVV10", "starting_structure": "a calculated one from the Alexandria database"}, "values": {"neel_temperature_K": null}, "ground_state": {"method": "r²SCAN+rVV10", "program": "dft", "energy_above_hull_meV_per_atom": 4, "magnetic_order": "antiferromagnetic", "kind_of_order_is_decided_in_this_method": false}, "notes_on_the_results": {"notes": ["The fit is too poor for any of the figures below to be given as a value. Such a misfit comes from couplings of more than two spins, from orbitals that are filled differently in different orders, or from longer couplings than could be fitted.", "They are fitted to E = −Σ J e·e over pairs of unit vectors, so a positive J favours parallel spins. There are 7 couplings, out to 9.3 Å, which take in those of longer bonds. Of the couplings, 6 are too small to tell from none, and taken as none. The fit has no separate term for one bond within that reach, at 9.34 Å, so its coupling is either missing or taken in by others. The fit misses the energies by 0.87 meV per spin, where those energies span 5.0 meV per spin. The spins are Pu 5.0 μB, by the orders' net moments. Spin–orbit coupling is left out, and the functional describes the f moments of Pu badly, so what follows may be far from the truth.", "The chief couplings in meV, each with the first atom's number of such neighbours and how their spins lie: Pu–Pu +1.79 (2 at 4.66 Å, half opposed).", "All of one atom's couplings add up to: Pu 0.00 meV. In such a sum each counts as positive where it favours this order. In the model, parallel spins lie 1.8 meV per spin below this order, with the structure held.", "Cooled in UppASD, the model ends in a spiral or canted state, 1.8 meV per spin below this order. In that state the Pu–Pu pairs at 4.66 Å that are opposed in this order have a mean cosine of +1.00.", "In a classical Monte Carlo (UppASD) the cooled state orders at 0.50 K, against 14 K in mean field. That state isn't the collinear order that was calculated. Its couplings of over a twentieth of the strongest join the spins only into chains. The Monte Carlo's figure then rests on what little holds the order together, and on the shape of the sample that was simulated, so it isn't given as a value. Whether and where the real crystal orders would also depend on quantum fluctuations and on the anisotropy, which is left out. The Curie–Weiss temperature is +14 K for these classical spins.", "The remaining notes are on the crystal's structure and ground state.", "The ground state's moments on plutonium are the spins alone, without the orbital moments that spin–orbit coupling brings. The real moments on plutonium, and their order, may be quite different, or they may vanish.", "In its magnetic order, a distortion strains the crystal by up to 0.5%, which is averaged out in the structure that is given.", "The ground state's band edges weren't searched for again with spin–orbit coupling, so its gap with that may be too wide."]}, "run_times": {"this_property": ["r²SCAN+rVV10 single point, 16 runs (spin-polarised): from 95 s (12 atoms, 36 k-points) to 54 min (24 atoms, 18 k-points) on 16 vCPUs (Intel Xeon), summing to 2.9 h.", "UppASD, classical Heisenberg Monte Carlo temperature scan with the model's ground state (4 spins and 4 couplings per cell, supercells of some thousands of spins): 81 s on 16 vCPUs (AMD EPYC).", "Together these used 47 vCPU-hours."]}}